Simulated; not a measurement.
{"formula": "LaRuIrB2", "space_group": "I-4m2", "property": "electric field gradients and quadrupole couplings", "method": {"name": "r²SCAN", "program": "dft", "known_error": "These runs use's own PAW data, which differ from the ground state's."}, "notes": ["The gradients are for atoms at rest. Vzz is the tensor's principal value of largest size. A coupling is the size of eQVzz/h, for the isotope's tabulated quadrupole moment Q (Stone, IAEA, INDC(NDS)-0833, 2021).", "Spin–orbit coupling is left out, which can move the gradients at and beside Ir. In our tests it moved some heavy elements' by next to nothing, and Bi's in Bi₂Se₃ by over half."], "caution": "Some of these results are doubtful; see the notes after them.", "structure": {"cell": {"a": 3.949, "c": 10.14}, "sites": [["La", "2a", 0, 0, 0], ["Ru", "2c", 0, 0.5, 0.25], ["Ir", "2d", 0, 0.5, 0.75], ["B", "4e", 0, 0, 0.3264]], "relaxed_in": "r²SCAN", "starting_structure": "a calculated one from the Alexandria database"}, "values": {"sites": {"La": {"Vzz_1e21_V_per_m2": -22.5, "asymmetry": 0.0, "isotope": "139La", "quadrupole_coupling_size_MHz": 112, "highest_NQR_line_MHz": 24.0}, "Ru": {"Vzz_1e21_V_per_m2": 14.2, "asymmetry": 0.0, "isotope": "101Ru", "quadrupole_coupling_size_MHz": 158, "highest_NQR_line_MHz": 47.3}, "Ir": {"Vzz_1e21_V_per_m2": 42.0, "asymmetry": 0.0, "Vzz_axis": "along c", "isotope": "191Ir", "quadrupole_coupling_size_MHz": 829, "highest_NQR_line_MHz": 415}, "B": {"Vzz_1e21_V_per_m2": 1.22, "asymmetry": 0.05, "isotope": "11B", "quadrupole_coupling_size_MHz": 1.19, "highest_NQR_line_MHz": 0.597}}}, "ground_state": {"method": "r²SCAN", "program": "dft", "energy_above_hull_meV_per_atom": 36, "magnetic_order": "none"}, "notes_on_the_results": {"notes": ["By Löwdin's projections in the DFT code, Ir's d orbitals hold 7.81 electrons, and dxy + dx²−y² − (dxz + dyz)/2 − dz² is −0.29, with z along the axis of Vzz. These counts move charge from anions to cations, so they compare only between sites with like neighbours, and to about 0.03 electron. A positive imbalance makes Vzz more positive, but uneven p orbitals, which aren't counted, often outweigh it.", "The gradient at Ir is less sure than the known error says.", "At La, Ru and B, a coarser mesh of k-points may change the gradient by up to a quarter, or by 0.04 × 10²¹ V/m² where it is small."]}, "run_times": {"this_property": ["r²SCAN single point with electric field gradients (5 atoms, 5,400 k-points): 89 s on 4 vCPUs (Intel Xeon).", "r²SCAN single point with electric field gradients on a coarser k-mesh as a check (5 atoms, 2,304 k-points): 56 s on 4 vCPUs (Intel Xeon).", "r²SCAN single point (5 atoms, 1,125 k-points): 15 s on 4 vCPUs (AMD EPYC).", "Together these used 11 vCPU-minutes."]}}